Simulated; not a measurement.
{"material": "amorphous SiO₂/largely crystalline HfO₂ with an oxide layer of 75% Ga and 25% Nb", "family": "dipole layers between amorphous silica and largely crystalline hafnia", "design": {"dopant": "Nb", "codopant": "Ga", "share": 75}, "added_cations_1e14_per_cm2": {"Ga": 5.44, "Nb": 1.81}, "method": "Learned potentials made this structure. NEP89 quenched the two films, and PET-MAD relaxed them, and then, with every mass set to 25 u, melted the middle of the stack at 5000 K, held it at 3200 K for 4.5 ps, cooled it to 1400 K in 9 ps and then to 100 K, and relaxed it. r²SCAN at 500 eV (PAW, Γ point, dipole correction) then relaxed it for up to 12 steps, towards 0.12 eV/Å. Atoms tagged 0 stayed where the potentials put them, and those tagged 2 moved as one body. The undoped stacks' and crystalline oxides' values were calculated beforehand in the DFT code, with the same PAW files. A threshold shift is the vacuum step of a blank, which is the same stack with a layer of HfO₂, less this stack's.", "check_against_measurements": "This method missed its check: for six elements, differences between mean shifts were 0.32 V off, where 0.25 was allowed and predicting no change gives 0.44. That supports a large change's direction, and not its size. The other quantities are unchecked. No measured shift was compared for Ga. No measured shift was compared for Nb.", "limits": "There is no silicon channel, gate metal or fixed charge, and the layer was put at the interface by hand. The potentials have no explicit long-range electrostatics. PET-MAD's energies favour large dipoles more than r²SCAN's do, so it probably exaggerates differences between layers. The slab's free faces can set its gap. The melt's height is fixed by an assumed volume for each oxide, which the added thickness mostly repeats.", "note": "This is one small glass. Its step scatters from glass to glass by 0.6 to 1.2 V, depending on the layer, so only the mean of many is a prediction. A state's shares are as the DFT code divides it among the atoms, and another division would give other shares.", "zero_of_the_shifts": "The blank only adds HfO₂ to HfO₂, which should shift nothing, yet its vacuum step lies 0.26 ± 0.05 V from that of the stack with no layer, for an unknown cause. So the zero of these shifts is unsure by about that much, and those from the blank were mostly more negative than the measured ones.", "threshold_shift_of_all_cells_V": {"mean": 0.107, "standard_error": 0.062, "cells": 126, "mean_from_the_stack_with_no_layer": 0.369}, "r2SCAN": {"vacuum_step_hafnia_less_silica_eV": -1.298, "slab_gap_eV": 3.614, "highest_filled_state_shares": {"O": 0.93, "Si": 0.0, "Hf": 0.04, "Ga": 0.02, "Nb": 0.0}, "lowest_empty_state_shares": {"O": 0.31, "Si": 0.01, "Hf": 0.05, "Ga": 0.02, "Nb": 0.61}, "threshold_shift_V": -0.556, "largest_force_left_eV_per_angstrom": 0.112, "dopants": {"Ga": {"effective_coordination_number": 4.18, "oxygen_bond_angstrom": 1.872, "share_of_its_oxygens_on_Si": 0.25, "share_of_its_oxygens_on_Hf": 0.65}, "Nb": {"effective_coordination_number": 5.78, "oxygen_bond_angstrom": 1.983, "share_of_its_oxygens_on_Si": 0.17, "share_of_its_oxygens_on_Hf": 0.83}}, "Si_O_Si_bridges": 44, "oxygens_on_one_Si": 8, "O_O_bonds": 0}, "structure_from_the_learned_potentials": {"cell_angstrom": [10.5, 10.5, 29.0], "elements": "O O O O O O O O O O Si O O Si O Si O Si Si Si O O Si O Si Si O O O O O O O O O Si Si Si Si O O O O Si Si Si Si O O O O O O Si O Si Si Si O Si Si O O O Si O O O O O O O Hf O O Hf O O O Hf Hf O Hf O Hf Hf Hf Hf O Hf O O Hf O O O Hf Hf Hf O O O O O O O O O O O O Hf Hf O Hf Hf O O O Hf O O Hf O O O O O Hf O O O O O O Hf O O Hf O O O O Hf O Ga Ga O O O Ga Ga O Ga O O Nb Ga Nb O O O O O O O", "tags": "0000001010011001100101110011100000010111111100110101001010111010101111111112112222111122112121221122222111122212112212111111212121221221221122221111111111111111111111", "positions_angstrom": [[5.554, 1.892, 6.299], [6.562, 4.452, 5.791], [10.26, 9.547, 7.736], [0.335, 1.472, 8.855], [4.855, 10.169, 7.664], [3.696, 0.195, 5.323], [8.85, 6.286, 13.091], [0.95, 10.071, 5.41], [10.166, 8.203, 11.756], [6.982, 8.707, 7.764], [5.445, 3.518, 6.593], [3.16, 7.687, 13.745], [2.806, 1.094, 12.155], [2.313, 3.588, 6.227], [0.058, 5.784, 8.002], [4.614, 6.512, 9.789], [2.131, 5.848, 12.182], [0.138, 5.9, 6.388], [1.889, 1.726, 8.459], [3.81, 8.222, 12.272], [4.656, 7.613, 8.569], [1.155, 7.212, 9.864], [2.161, 6.282, 13.743], [7.326, 3.743, 10.198], [2.177, 0.62, 5.783], [10.296, 10.442, 9.065], [6.272, 3.512, 12.844], [0.919, 9.793, 10.008], [5.25, 2.044, 11.004], [8.821, 9.131, 5.706], [3.919, 3.954, 6.135], [5.776, 3.847, 8.183], [0.394, 7.495, 6.038], [2.238, 0.575, 7.391], [6.264, 9.827, 5.523], [6.522, 9.042, 11.544], [7.304, 8.705, 6.151], [3.606, 2.049, 11.076], [0.187, 5.927, 9.591], [9.025, 4.481, 15.471], [7.979, 1.952, 11.659], [6.041, 5.819, 9.82], [4.41, 7.117, 11.283], [2.419, 4.882, 10.886], [7.601, 5.665, 6.233], [6.919, 4.729, 8.987], [8.73, 0.555, 11.519], [5.158, 9.106, 12.524], [7.612, 5.646, 7.856], [3.36, 5.494, 9.699], [9.173, 5.46, 5.787], [10.211, 0.698, 12.238], [2.057, 3.175, 7.774], [10.387, 9.056, 6.194], [8.941, 0.071, 9.954], [5.102, 0.3, 6.179], [6.013, 3.092, 14.421], [5.566, 8.991, 8.529], [0.961, 4.635, 10.214], [1.027, 8.462, 10.878], [6.658, 2.837, 11.419], [7.103, 7.134, 5.696], [6.59, 9.063, 18.02], [1.957, 2.213, 5.361], [8.916, 7.081, 11.723], [1.336, 4.87, 5.877], [5.917, 9.407, 10.063], [7.424, 7.695, 11.443], [3.127, 3.558, 11.437], [9.286, 6.17, 10.384], [2.977, 1.631, 9.646], [7.611, 10.066, 12.159], [4.95, 2.742, 18.3], [1.829, 10.268, 14.624], [8.373, 1.606, 19.882], [1.368, 7.184, 22.145], [1.119, 3.19, 16.322], [8.346, 4.441, 19.938], [8.368, 5.818, 23.62], [10.118, 4.519, 23.249], [4.87, 1.935, 22.148], [4.87, 5.816, 23.617], [1.527, 2.779, 18.283], [8.374, 9.604, 19.647], [2.907, 3.57, 15.389], [8.289, 8.022, 17.983], [6.616, 9.768, 23.247], [6.621, 4.522, 23.248], [10.138, 3.646, 18.434], [6.606, 0.099, 19.51], [6.616, 8.295, 21.855], [4.901, 6.887, 19.949], [1.367, 1.933, 22.149], [10.451, 6.603, 18.062], [1.367, 8.624, 23.67], [8.366, 0.566, 23.624], [4.767, 8.148, 18.07], [10.115, 0.151, 19.555], [10.116, 9.77, 23.248], [3.119, 3.045, 21.863], [10.118, 3.045, 21.861], [8.365, 8.625, 23.667], [4.871, 3.375, 23.674], [3.386, 3.84, 17.419], [10.268, 1.276, 14.893], [4.84, 9.6, 19.693], [6.135, 4.452, 15.303], [4.864, 0.566, 23.62], [10.118, 8.295, 21.858], [3.118, 8.296, 21.858], [4.971, 1.662, 20.017], [8.367, 7.183, 22.142], [3.238, 5.555, 19.554], [8.299, 6.934, 19.763], [4.867, 7.184, 22.143], [3.119, 4.519, 23.25], [1.27, 9.473, 19.878], [1.369, 5.814, 23.618], [6.479, 6.514, 17.765], [6.639, 5.488, 19.536], [2.95, 9.183, 18.208], [4.864, 4.318, 19.618], [0.025, 10.225, 16.23], [1.655, 2.792, 13.84], [8.369, 3.376, 23.674], [6.27, 1.201, 17.767], [10.115, 5.766, 21.662], [6.821, 3.942, 17.965], [8.368, 1.933, 22.149], [1.302, 8.54, 16.365], [1.367, 3.373, 23.677], [3.11, 0.517, 21.663], [1.446, 6.864, 20.056], [3.118, 5.768, 21.663], [10.114, 0.517, 21.664], [3.07, 0.15, 19.606], [4.868, 8.624, 23.671], [6.615, 0.518, 21.663], [10.211, 5.336, 19.573], [0.44, 0.929, 17.766], [1.365, 0.565, 23.622], [6.62, 5.768, 21.66], [6.621, 3.046, 21.86], [3.116, 9.771, 23.248], [2.996, 6.758, 17.992], [2.858, 8.821, 15.397], [8.391, 3.003, 18.638], [3.228, 1.502, 18.133], [8.669, 2.132, 16.984], [1.333, 1.593, 20.037], [7.444, 0.931, 16.284], [7.314, 5.254, 16.393], [3.055, 5.303, 14.623], [9.856, 2.891, 15.792], [6.947, 1.819, 14.796], [0.772, 6.591, 14.435], [1.259, 1.102, 13.347], [9.52, 6.148, 14.77], [1.352, 8.014, 18.421], [8.411, 6.848, 16.149], [4.468, 2.595, 14.726], [10.145, 9.061, 18.057], [2.415, 8.776, 11.669], [4.441, 8.614, 16.156], [8.533, 9.911, 16.283], [1.64, 4.34, 19.617]]}, "structure_after_r2SCAN": {"cell_angstrom": [10.5, 10.5, 29.0], "elements": "O O O O O O O O O O Si O O Si O Si O Si Si Si O O Si O Si Si O O O O O O O O O Si Si Si Si O O O O Si Si Si Si O O O O O O Si O Si Si Si O Si Si O O O Si O O O O O O O Hf O O Hf O O O Hf Hf O Hf O Hf Hf Hf Hf O Hf O O Hf O O O Hf Hf Hf O O O O O O O O O O O O Hf Hf O Hf Hf O O O Hf O O Hf O O O O O Hf O O O O O O Hf O O Hf O O O O Hf O Ga Ga O O O Ga Ga O Ga O O Nb Ga Nb O O O O O O O", "tags": "0000001010011001100101110011100000010111111100110101001010111010101111111112112222111122112121221122222111122212112212111111212121221221221122221111111111111111111111", "positions_angstrom": [[5.554, 1.892, 6.299], [6.562, 4.452, 5.791], [10.26, 9.547, 7.736], [0.335, 1.472, 8.855], [4.855, 10.169, 7.664], [3.696, 0.195, 5.323], [8.966, 6.242, 13.024], [0.95, 10.071, 5.41], [10.242, 8.21, 11.737], [6.982, 8.707, 7.764], [5.445, 3.518, 6.593], [3.329, 7.66, 13.655], [3.058, 1.024, 12.045], [2.313, 3.588, 6.227], [0.058, 5.784, 8.002], [4.651, 6.502, 9.761], [2.304, 5.8, 12.112], [0.138, 5.9, 6.388], [1.889, 1.726, 8.459], [3.898, 8.264, 12.197], [4.656, 7.613, 8.569], [1.235, 7.197, 9.854], [2.405, 6.222, 13.662], [7.454, 3.738, 10.123], [2.177, 0.62, 5.783], [10.296, 10.442, 9.065], [6.414, 3.463, 12.737], [0.963, 9.784, 9.956], [5.409, 2.022, 10.858], [8.821, 9.131, 5.706], [3.919, 3.954, 6.135], [5.776, 3.847, 8.183], [0.394, 7.495, 6.038], [2.238, 0.575, 7.391], [6.264, 9.827, 5.523], [6.611, 9.078, 11.523], [7.304, 8.705, 6.151], [3.769, 2.023, 10.96], [0.254, 5.921, 9.581], [9.3, 4.345, 15.296], [8.15, 1.963, 11.579], [6.074, 5.801, 9.853], [4.47, 7.15, 11.224], [2.518, 4.835, 10.817], [7.601, 5.665, 6.233], [6.919, 4.729, 8.987], [8.86, 0.543, 11.521], [5.236, 9.146, 12.478], [7.612, 5.646, 7.856], [3.422, 5.474, 9.625], [9.173, 5.46, 5.787], [10.375, 0.675, 12.16], [2.057, 3.175, 7.774], [10.387, 9.056, 6.194], [8.962, 0.017, 9.96], [5.102, 0.3, 6.179], [6.285, 2.975, 14.299], [5.566, 8.991, 8.529], [1.03, 4.621, 10.196], [1.09, 8.466, 10.84], [6.806, 2.803, 11.314], [7.103, 7.134, 5.696], [7.024, 8.93, 17.78], [1.957, 2.213, 5.361], [8.995, 7.091, 11.686], [1.336, 4.87, 5.877], [5.973, 9.418, 10.047], [7.508, 7.726, 11.437], [3.273, 3.522, 11.333], [9.351, 6.186, 10.353], [3.043, 1.619, 9.577], [7.697, 10.098, 12.166], [5.363, 2.61, 18.056], [2.178, 10.27, 14.485], [8.82, 1.471, 19.653], [1.823, 7.029, 21.888], [1.498, 3.105, 16.138], [8.768, 4.305, 19.716], [8.823, 5.664, 23.364], [10.573, 4.364, 22.993], [5.325, 1.78, 21.891], [5.325, 5.661, 23.36], [1.948, 2.666, 18.086], [8.802, 9.473, 19.416], [3.248, 3.513, 15.225], [8.73, 7.92, 17.742], [7.071, 9.613, 22.99], [7.076, 4.368, 22.991], [10.55, 3.532, 18.187], [7.024, -0.043, 19.259], [7.072, 8.14, 21.598], [5.312, 6.737, 19.715], [1.822, 1.778, 21.892], [10.892, 6.484, 17.803], [1.822, 8.469, 23.413], [8.821, 0.411, 23.368], [5.201, 8.012, 17.809], [10.537, 0.022, 19.317], [10.571, 9.615, 22.991], [3.574, 2.89, 21.607], [10.573, 2.89, 21.605], [8.82, 8.47, 23.41], [5.326, 3.22, 23.417], [3.748, 3.773, 17.272], [10.602, 1.218, 14.739], [5.262, 9.452, 19.435], [6.37, 4.321, 15.202], [5.32, 0.411, 23.363], [10.573, 8.14, 21.601], [3.573, 8.142, 21.601], [5.429, 1.518, 19.755], [8.822, 7.028, 21.886], [3.668, 5.399, 19.278], [8.726, 6.783, 19.478], [5.322, 7.029, 21.886], [3.574, 4.364, 22.993], [1.697, 9.324, 19.628], [1.824, 5.66, 23.361], [6.74, 6.358, 17.539], [7.046, 5.348, 19.307], [3.37, 9.083, 17.928], [5.296, 4.162, 19.394], [0.424, 10.122, 16.015], [1.95, 2.764, 13.676], [8.824, 3.221, 23.418], [6.668, 1.062, 17.52], [10.57, 5.612, 21.405], [7.246, 3.811, 17.753], [8.823, 1.778, 21.893], [1.706, 8.444, 16.138], [1.822, 3.218, 23.42], [3.566, 0.362, 21.406], [1.888, 6.73, 19.798], [3.573, 5.613, 21.407], [10.569, 0.362, 21.408], [3.497, 0.011, 19.344], [5.323, 8.469, 23.414], [7.07, 0.363, 21.407], [10.625, 5.22, 19.32], [0.87, 0.813, 17.546], [1.82, 0.41, 23.365], [7.075, 5.613, 21.403], [7.076, 2.891, 21.604], [3.572, 9.616, 22.991], [3.418, 6.649, 17.742], [3.266, 8.833, 15.252], [8.812, 2.875, 18.429], [3.654, 1.389, 17.888], [9.061, 1.963, 16.808], [1.781, 1.446, 19.795], [7.842, 0.795, 16.042], [7.609, 5.126, 16.224], [3.38, 5.262, 14.482], [10.219, 2.818, 15.667], [7.3, 1.757, 14.61], [1.007, 6.442, 14.353], [1.502, 1.075, 13.217], [9.773, 6.018, 14.617], [1.782, 7.89, 18.182], [8.723, 6.716, 16.007], [4.769, 2.422, 14.659], [10.559, 8.952, 17.821], [2.472, 8.798, 11.64], [4.88, 8.548, 15.91], [8.937, 9.783, 16.032], [2.038, 4.218, 19.419]]}, "run_times": ["melt and quench of 2 cells with the learned potential PET-MAD, 64 runs (166 atoms): 2,062 to 4,913 s each on 4 vCPUs (AMD EPYC, Intel Xeon).", "r²SCAN relaxation, 128 runs (166 atoms): 105 to 1,262 s each on 16 vCPUs (AMD EPYC, Intel Xeon).", "HSE06 single point, 4 runs (166 atoms): 441 to 734 s each on 16 vCPUs (AMD EPYC)."]}